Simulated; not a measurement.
{"formula": "CsNa2GaF6", "space_group": "R3", "property": "relaxed structure and formation energy", "method": {"name": "r²SCAN", "program": "dft", "known_error": "On oxides and halides in our tests, it missed measured formation enthalpies by 0.07 eV per atom and volumes by 1% on average. Its competing phases and elements may have used any of our builds. Put on one zero, their energies agreed within 0.13 meV per atom in nine of ten, but about one magnetic run in fifty ended in another state."}, "notes": ["A learned potential took the relaxation's first steps, and DFT finished it. No distortion of lower symmetry was looked for, except any that an order of spins or orbitals brings, so the crystal may be unstable against one.", "The hull is built from a list of measured and predicted phases of these elements, in the same method. Most of those were relaxed by a learned potential and then loosely by DFT, which in a few left the potential's cell as it was.", "A label such as Na1 counts that element's sites, in the structure's order.", "The formation energy is relative to bcc Cs, bcc Na, α-Ga and F₂ molecules.", "Our list of phases has no other structure of this formula, so none was compared.", "The gap of a halide in r²SCAN is typically 25 to 35% too narrow, by our tests."], "structure": {"cell": {"a": 5.835, "c": 15.842}, "sites": [["Cs", "3a", 0, 0, 0], ["Na", "3a", 0, 0, 0.2147], ["Na", "3a", 0, 0, 0.7359], ["Ga", "3a", 0, 0, 0.5386], ["F", "9b", 0.0473, 0.2969, 0.4757], ["F", "9b", 0.1469, 0.7704, 0.2822]], "relaxed_in": "r²SCAN", "before_relaxation": {"source": "a calculated one from the Alexandria database", "space_group": "R3", "cell": {"a": 5.955, "c": 16.106}, "sites": [["Cs", "3a", 0, 0, 0], ["Na", "3a", 0, 0, 0.2166], ["Na", "3a", 0, 0, 0.7355], ["Ga", "3a", 0, 0, 0.5359], ["F", "9b", 0.0392, 0.2934, 0.4732], ["F", "9b", 0.139, 0.7595, 0.2797]]}}, "values": {"formation_energy_eV_per_atom": -2.974, "energy_above_hull_meV_per_atom": 75, "cohesive_energy_eV_per_atom": 4.07, "band_gap_eV": 6.72, "gap_is_direct": false, "least_direct_gap_eV": 6.82, "density_g_per_cm3": 3.87, "volume_Å3_per_atom": 15.57, "magnetic_order": "none", "dimensions_of_bonding": 3, "is_polar": true, "nearest_neighbours_Å": {"Ga–F": 1.9, "Na–F": 2.2, "Cs–F": 2.8}, "neighbours": {"Cs": "9 F (3 at 2.80, 3 at 3.25 and 3 at 3.27 Å) [3 more F at 3.60 Å]", "Na1": "6 F (3 at 2.20 and 3 at 2.60 Å)", "Na2": "6 F (3 at 2.28 and 3 at 2.42 Å)", "Ga": "6 F (3 at 1.90 and 3 at 1.92 Å) [GaF₆ octahedron, angles 84 to 98°]", "F1": "1 Ga at 1.90 Å, 2 Na at 2.28 and 2.60 Å and 1 Cs at 3.25 Å", "F2": "1 Ga at 1.92 Å, 2 Na at 2.20 and 2.42 Å and 2 Cs at 2.80 and 3.27 Å"}, "shortest_distances_of_other_pairs_Å": {"Na–Ga": 3.12, "Cs–Na": 3.4, "Cs–Ga": 3.93}, "lowest_mixture_of_other_formulas": [{"formula": "Na3GaF6", "space_group": "P2_1/c", "share_of_atoms": 0.5, "formation_energy_eV_per_atom": -3.024, "structure_is_by_analogy": true}, {"formula": "Cs2NaGaF6", "space_group": "R-3m", "share_of_atoms": 0.5, "formation_energy_eV_per_atom": -3.074, "structure_is_from": "the Materials Project"}], "energy_above_that_mixture_meV_per_atom": 75}, "notes_on_the_results": {"notes": ["Through its 6 F, Na1 shares edges with 3 Ga, and corners with 6 Na (Na–F–Na 113 to 154°). Through its 6 F, Na2 shares a face with 1 Ga, and corners with 6 Na (Na–F–Na 113 to 154°) and 3 Ga. Through its 6 F, Ga shares a face with 1 Na, edges with 3 Na, and corners with 3 Na. That count leaves out Cs.", "No moments survive from a start with parallel spins.", "The band gap is indirect, from a point near k = (0, 0, 1.2) to Γ. The least direct gap lies at Γ. Here k is in the reciprocal axes of the conventional cell."]}, "run_times": {"relaxation_and_ground_state": ["The learned potential PET-MAD, first guess at the structure, which DFT may not use (10 atoms): 9 s on 4 vCPUs (AMD EPYC).", "r²SCAN single point, 2 runs (10 atoms): 20 s (4×4×4 k-mesh, spin-polarised) and 25 s (320 k-points) on 4 vCPUs (Intel Xeon).", "r²SCAN relaxation (10 atoms, 4×4×4 k-mesh, 5 steps): 17 s on 4 vCPUs (Intel Xeon).", "r²SCAN single point with band energies, 2 runs (10 atoms, 4×4×4 k-mesh): 12 s (bands at 10 k-points) and 16 s (bands at 81 k-points) on 4 vCPUs (Intel Xeon).", "Together these used 6.6 vCPU-minutes."]}}